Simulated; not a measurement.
{"formula": "C30H26Cu3N4O10", "space_group": "P-1", "property": "surface energy and band edges", "of": {"face": "(0 1 0)", "termination": "H (out of 4 H), with half a plane of H at 0.66 Å, C at 0.98 Å, C at 1.33 Å, half a plane of H at 1.61 Å, C at 1.87 Å, 3 H (out of 4 H) at 2.23 Å and C at 2.60 Å beneath it as cut"}, "method": {"name": "r²SCAN+rVV10 on a slab, with HSE06 for the band edges that are marked so", "program": "dft", "known_error": "Magnets with a gap are untested, and on ten faces of other crystals ionisation energies were on average 0.8 eV too low in r²SCAN and 0.4 eV off in HSE06, and up to 1.7 and 1.1 too low."}, "notes": ["The slab was started in the crystal's magnetic order, and no other was tried at the face.", "Layers, chains or molecules can stay where they began, with forces under the limit, so the outer atoms' moves are unsure.", "The moments are sizes, for each element's outermost atoms, however deep those lie. Each is within a sphere whose radius is about 0.4 of its atom's shortest bond, so a change in that bond at the face changes the value by that alone.", "The cut isn't flat, but goes round some atoms.", "The cut breaks no bond between nearest neighbours.", "The slab's atoms weren't shaken in DFT, so any distortion that orders the orbitals at the face may have been missed. In our tests with a U on six faces whose ions have a choice of orbitals, shaking lowered two surface energies, by 12 and 23%.", "The slab is bare and stoichiometric. A learned potential (PET-OMat) chose its cut, and r²SCAN+rVV10 relaxed it from the crystal's own positions, with its middle held. A reconstruction may have been missed.", "The remaining notes are on the crystal's structure and ground state.", "r²SCAN binds monovalent Cu in oxides too weakly against divalent Cu and the metal, by about 0.1 eV for each Cu atom in our test against measurement. So it makes Cu₂O unstable against CuO and Cu, though the real one is stable.", "Without a U, the gap in r²SCAN+rVV10 of a compound with moments on an open d shell can be several times too narrow.", "r²SCAN+rVV10 can choose the wrong magnetic order, or give one to a crystal that really has none."], "caution": "The crystal's structure or ground state is in some doubt; see the notes after the results.", "values": {"surface_energy_J_per_m2": 0.092, "ionisation_energy_eV": 4.46, "electron_affinity_eV": 3.67, "ionisation_energy_hse06_eV": 4.89, "electron_affinity_hse06_eV": 2.83, "gap_at_face_eV": 0.79, "tensile_surface_stress_averaged_over_directions_N_per_m": 0.0, "outer_atoms_move_out_from_slab_middle_A": {"H": -0.19}, "moment_within_spheres_of_topmost_atoms_μB": {"Cu": 0.64}, "their_moment_within_spheres_in_the_crystal_μB": {"Cu": 0.64}}, "structure": {"cell": {"a": 7.756, "b": 10.124, "c": 10.158, "alpha": 112.21, "beta": 94.37, "gamma": 106.36}, "sites": [["N", "2i", 0.155, 0.1543, 0.1969], ["N", "2i", 0.3031, 0.1283, 0.2542], ["H", "2i", 0.1066, 0.5517, 0.4133], ["H", "2i", 0.0596, 0.8355, 0.3142], ["H", "2i", 0.0715, 0.3195, 0.9176], ["H", "2i", 0.1425, 0.9982, 0.698], ["H", "2i", 0.1658, 0.3739, 0.6088], ["H", "2i", 0.2494, 0.3725, 0.3553], ["H", "2i", 0.2971, 0.3673, 0.8845], ["H", "2i", 0.2646, 0.2298, 0.4613], ["H", "2i", 0.3157, 0.1593, 0.9313], ["H", "2i", 0.2619, 0.3793, 0.0591], ["H", "2i", 0.2797, 0.7235, 0.1817], ["H", "2i", 0.4504, 0.5568, 0.7937], ["H", "2i", 0.4451, 0.2771, 0.6791], ["Cu", "1a", 0, 0, 0], ["Cu", "2i", 0.4024, 0.9902, 0.1224], ["C", "2i", 0.0127, 0.6688, 0.7658], ["C", "2i", 0.0142, 0.5251, 0.6703], ["C", "2i", 0.1394, 0.2872, 0.2641], ["C", "2i", 0.1667, 0.7648, 0.8781], ["C", "2i", 0.1683, 0.4853, 0.6817], ["C", "2i", 0.1777, 0.8293, 0.3727], ["C", "2i", 0.2081, 0.3142, 0.942], ["C", "2i", 0.2047, 0.8855, 0.5218], ["C", "2i", 0.3031, 0.7683, 0.2993], ["C", "2i", 0.3272, 0.7255, 0.8865], ["C", "2i", 0.3267, 0.5862, 0.7871], ["C", "2i", 0.3538, 0.181, 0.3954], ["C", "2i", 0.3611, 0.8857, 0.605], ["C", "2i", 0.455, 0.7662, 0.3762], ["C", "2i", 0.4874, 0.824, 0.5302], ["O", "2i", 0.0861, 0.9446, 0.5942], ["O", "2i", 0.1742, 0.8962, 0.9812], ["O", "2i", 0.1935, 0.1596, 0.8974], ["O", "2i", 0.3774, 0.9461, 0.7447], ["O", "2i", 0.4723, 0.8293, 0.989]], "relaxed_in": "r²SCAN+rVV10", "starting_structure": "a measured one from the Crystallography Open Database", "slab": {"atoms": 219, "thickness_A": 26.5, "surface_cell": {"a": 7.76, "b": 10.16, "gamma": 85.6}}}, "ground_state": {"method": "r²SCAN+rVV10", "program": "dft", "energy_above_hull_meV_per_atom": 274, "magnetic_order": "ferrimagnetic", "kind_of_order_is_decided_in_this_method": false}, "notes_on_the_results": {"notes": ["The remaining notes are on the crystal's structure and ground state.", "Its volume ends 6% smaller than in the measured structure from which it began. The calculation leaves out thermal and zero-point expansion.", "The magnetic order is undecided, since the lowest states are too close to rank with confidence."]}, "run_times": {"this_property": ["The learned potential PET-OMat, first guess at the structure, which DFT may not use (73 atoms): 63 s on 4 vCPUs (AMD EPYC).", "The learned potential PET-OMat, screening and relaxations of candidate slabs, 6 runs: from 10 s (at most 96 atoms) to 26 min (at most 200 atoms, 11 faces) on 16 vCPUs (Intel Xeon), summing to 45 min.", "r²SCAN+rVV10 relaxation in a fixed cell, 6 runs (spin-polarised, cell with vacuum): from 2.1 min (146 atoms, 9 k-points, 8 steps) to 5.7 min (219 atoms, 4 k-points, 10 steps) on 16 vCPUs (AMD EPYC), summing to 25 min.", "r²SCAN+rVV10 single point, 12 runs (spin-polarised): from 52 s (146 atoms, 6 k-points, cell with vacuum) to 3.4 min (219 atoms, 12 k-points, cell with vacuum) on 16 vCPUs, summing to 20 min.", "r²SCAN+rVV10 single point with band energies, 5 runs (spin-polarised): from 15 s (73 atoms, 12 k-points, bands at 1 k-point) to 5.5 min (219 atoms, 9 k-points, bands at 14 k-points, cell with vacuum) on 16 vCPUs (AMD EPYC), summing to 17 min.", "HSE06 single point with band energies (73 atoms, 12 k-points, bands at 4 k-points, spin-polarised): 78 s on 32 vCPUs (AMD EPYC).", "HSE06 single point, 3 runs (146 atoms, spin-polarised, cell with vacuum): from 11 min (4 k-points) to 14 min (6 k-points) on 16 vCPUs (AMD EPYC), summing to 38 min.", "Together these used 39 vCPU-hours.", "These runs were for 3 cuts of its faces together."]}}